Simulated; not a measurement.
{"formula": "K3AcSb2Se6", "space_group": "C2/m", "property": "Bader charges", "method": {"name": "r²SCAN+rVV10, with Bader's analysis of the density", "program": "our DFT code", "known_error": "In our tests on over 100 crystals, our DFT code's and VASP's mean charges of an element differed by 0.01 e in the median, and by about 0.3 e at most, in perchlorates, where our DFT code's match a calculation with all the electrons."}, "notes": ["A Bader charge is not an oxidation state: in a salt it's usually smaller, and in an alloy it also counts how the atoms share the space.", "Our own script averages the atoms' charges, and gives any maximum of the density on a bond between two like atoms of a non-metal or metalloid to those atoms.", "The values leave out spin–orbit coupling.", "The remaining notes are on the crystal's structure and ground state.", "The gap in r²SCAN+rVV10 is typically 20 to 30% too narrow, by our tests.", "With spin–orbit coupling a gap in r²SCAN+rVV10 is usually too narrow, so it needn't be nearer the real one than the gap without."], "structure": {"cell": {"a": 7.457, "b": 12.929, "c": 8.015, "beta": 108.19}, "sites": [["K", "2a", 0, 0, 0], ["K", "4g", 0, 0.3359, 0], ["Ac", "2d", 0, 0.5, 0.5], ["Sb", "4h", 0, 0.1673, 0.5], ["Se", "4i", 0.2203, 0, 0.714], ["Se", "8j", 0.2473, 0.324, 0.7139]], "relaxed_in": "r²SCAN+rVV10", "starting_structure": "a calculated one from the Alexandria database"}, "values": {"mean_charges_e": {"K": 0.79, "Ac": 1.98, "Sb": 1.07, "Se": -1.08}, "mean_basin_volumes_Å3": {"K": 21.8, "Ac": 25.8, "Sb": 22.9, "Se": 38.3}}, "ground_state": {"method": "r²SCAN+rVV10", "program": "our DFT code", "energy_above_hull_meV_per_atom": 25, "magnetic_order": "none"}, "run_times": {"this_property": ["Our DFT code, r²SCAN+rVV10 single point with Bader charges (12 atoms, 108 k-points): 26 s on 16 vCPUs (Intel Xeon)."]}}